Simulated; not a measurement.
{"formula": "LiPdPSe4", "space_group": "I4/mcm", "property": "orbital make-up of the electronic states", "method": {"name": "r²SCAN, with Löwdin's projections of the states", "program": "our DFT code", "known_error": "In our tests on 61 crystals, our DFT code and VASP agreed within 0.05 eV on a centre and 1 point on a share nine times in ten, but another choice of orbitals often changes a share by 10 to 60% of itself, and typically moves a centre by 0.1 eV, or by 0.3 for an early metal's d and 0.7 for a metal's p."}, "notes": ["Our DFT code projects the states on free atoms' orbitals, made orthogonal by Löwdin's method, and our own script averages over energy, so counts and shares are approximate.", "A shell's centre is the mean energy of the middle 80% of its filled states, over all its element's atoms, and its marks are the means around their 10% and 90% points. Its count includes its share of the bonds, so a formally empty shell has one too.", "Energies are from the valence-band top, and states are counted down to −12 eV, or −17 for P 3p and Se 4p. A shell may have gaps between its marks, so its centre is a mean and needn't be a level. Weight in a distant band can pull a mark far out, and the centre too.", "The shares of the highest filled and the lowest empty state are means over any states that are degenerate with them. Those within 0.3 eV can differ, since a flatter band nearby can outweigh that state.", "The rest of the states lies in shells that aren't named, such as most elements' outer s, or in no orbital, as between the atoms. Most metals' empty p shells aren't projected on, so their neighbours' counts and shares take in part of that weight.", "These states are calculated without spin–orbit coupling, which would split Se 4p."], "structure": {"cell": {"a": 7.349, "c": 13.031}, "sites": [["Li", "4a", 0, 0, 0.25], ["Pd", "4d", 0, 0.5, 0], ["P", "4b", 0, 0.5, 0.25], ["Se", "16l", 0.1611, 0.6611, 0.1385]], "relaxed_in": "r²SCAN", "starting_structure": "a calculated one from the Open Quantum Materials Database"}, "values": {"filled_shells": {"Pd 4d": {"electrons_per_atom": 9.0, "centre_eV": -2.42, "lower_mark_eV": -4.6, "upper_mark_eV": -0.9}, "P 3p": {"electrons_per_atom": 2.9, "centre_eV": null, "lower_mark_eV": null, "upper_mark_eV": -3.5}, "Se 4p": {"electrons_per_atom": 4.4, "centre_eV": -3.0, "lower_mark_eV": -6.2, "upper_mark_eV": -0.9}}, "shares_within_0.3_eV_of_the_valence_band_top_percent": {"Se 4p": 77, "Pd 4d": 22, "the rest": 1}, "shares_within_0.3_eV_of_the_conduction_band_bottom_percent": {"Se 4p": 57, "Pd 4d": 33, "P 3p": 1, "the rest": 10}, "shares_of_the_highest_filled_state_percent": {"Se 4p": 79, "Pd 4d": 20}, "shares_of_the_lowest_empty_state_percent": {"Se 4p": 56, "Pd 4d": 35, "P 3p": 1, "the rest": 8}}, "ground_state": {"method": "r²SCAN", "program": "our DFT code", "energy_above_hull_meV_per_atom": 48, "magnetic_order": "none"}, "notes_on_the_results": {"notes": ["Part of P 3p lies far down, among the s bands, which pull its lower mark down to −13.7 eV, and can pull its centre too, which comes out at −7.13 eV, so neither is given as a value.", "The remaining notes are on the crystal's structure and ground state.", "At its size, the gap in r²SCAN is typically 20 to 40% too narrow, by our tests, and can be under half the real one."]}, "run_times": {"this_property": ["Our DFT code, r²SCAN single point with density of states (14 atoms, 5×5×5 k-mesh, 9×9×9 k-mesh for the density of states): 24 s on 16 vCPUs (Intel Xeon)."]}}